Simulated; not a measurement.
{"formula": "MnSiF6", "space_group": "R-3", "property": "band gap and magnetic moments under pressure", "method": {"name": "r²SCAN+U (U = 1.7 eV on Mn), from cells of slightly less and more volume with the shape and atoms relaxed, at 0 K", "program": "dft", "known_error": "In our tests of r²SCAN on nine mostly stiff crystals without moments, the gap's dE/d ln V was on average 1.0 eV from the measured one and its dE/dP 7 meV per GPa, though a soft crystal's error per GPa can be many times that, and those tests say nothing of a magnet's slopes."}, "notes": ["The remaining notes are on the crystal's structure and ground state.", "In our tests on five chlorides and bromides, the gap in r²SCAN with a U was up to 1.5 eV too narrow. We have tested no fluoride, whose gap may be several eV too narrow.", "r²SCAN+U can choose the wrong magnetic order, or give one to a crystal that really has none."], "caution": "Some of these results are doubtful; see the notes after them.", "structure": {"cell": {"a": 4.994, "c": 13.263}, "sites": [["Mn", "3a", 0, 0, 0], ["Si", "3b", 0, 0, 0.5], ["F", "18f", 0.0429, 0.4062, 0.2404]], "relaxed_in": "r²SCAN+U (U = 1.7 eV on Mn)", "starting_structure": "a calculated one, made by putting other elements into a structure from the Materials Project or the Crystallography Open Database and relaxing it with the learned potential PET-OMat"}, "values": {"gap_slope_with_pressure_meV_per_GPa": 28.6, "gap_slope_with_log_volume_eV": -0.67, "least_direct_gap_slope_with_log_volume_eV": -0.71, "log_moment_slope_with_log_volume": 0.0, "hydrostatic_bulk_modulus_GPa": 23.3}, "ground_state": {"method": "r²SCAN+U", "program": "dft", "energy_above_hull_meV_per_atom": 0, "band_gap_eV": 5.75, "magnetic_order": "antiferromagnetic", "kind_of_order_is_decided_in_this_method": false}, "notes_on_the_results": {"notes": ["With 2% less and more volume (steps of 0.02 in ln V), and the shape and atoms relaxed, in the same magnetic order, the pressure changes by +0.48 and −0.45 GPa, which is a bulk modulus of 23.3 GPa. Each 1% of volume changes a by 0.52% and c by −0.04%.", "The r²SCAN+U gap changes by +15 meV when squeezed and by −12 meV when stretched, so dE/d ln V is −0.67 eV and dE/dP is 28.6 meV per GPa.", "The least direct gap changes by +16 meV when squeezed and by −13 meV when stretched, so its dE/d ln V is −0.71 eV and its dE/dP is 30.6 meV per GPa.", "The integral of the spin density's size, which is 0.63 μB per atom, changes by 0.00% when squeezed and by 0.00% when stretched, so d ln m/d ln V is 0.00.", "A slope of under 1 eV in the volume is within the method's error, so even its sign is unsure.", "The remaining notes are on the crystal's structure and ground state.", "The magnetic order is undecided, since the lowest states are too close to rank with confidence.", "The gap depends on the order: in r²SCAN+U and on the same k-points, another state, with a net moment of 5.0 μB per formula unit, has a gap that is 0.37 eV narrower."]}, "run_times": {"this_property": ["r²SCAN+U relaxation in a fixed cell, 5 runs (16 atoms, 242 k-points, spin-polarised): from 11 s (2 steps) to 18 s (4 steps) on 16 vCPUs (AMD EPYC), summing to 69 s.", "r²SCAN+U single point with band energies, 3 runs (16 atoms, 242 k-points, bands at 32 k-points, spin-polarised): 8 to 13 s each on 16 vCPUs (AMD EPYC), summing to 31 s.", "Together these used 27 vCPU-minutes."]}}